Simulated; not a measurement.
{"formula": "Y2MnCrO6", "space_group": "P2_1/c", "property": "orbital make-up of the electronic states", "method": {"name": "r²SCAN+U (U = 1.7 eV on Mn and 1 eV on Cr), with Löwdin's projections of the states", "program": "our DFT code", "known_error": "In our tests on eleven compounds of Cr to Ni, VASP's U, which acts on other orbitals than our DFT code's, gave the d states 1 to 9 points more of the valence edge, in one made the lowest empty state another band's, and moved the d states' centre up by up to 0.4 eV and the anion's p down by up to 0.6 in the five where those were compared, while another choice of orbitals often changes a share by 10 to 60% of itself."}, "notes": ["Our DFT code projects the states on free atoms' orbitals, made orthogonal by Löwdin's method, and our own script averages over energy, so counts and shares are approximate.", "A shell's centre is the mean energy of the middle 80% of its filled states, over all its element's atoms, and its marks are the means around their 10% and 90% points. Its count includes its share of the bonds, so a formally empty shell has one too.", "What a shell has below the lowest energy that is counted, as in the 2s bands of N, O and F, is left out, so its count can be short.", "Energies are from the valence-band top, and states are counted down to −12 eV. A shell may have gaps between its marks, so its centre is a mean and needn't be a level. Weight in a distant band can pull a mark far out, and the centre too.", "The U lowers the filled states of the shell that it acts on and raises the empty ones, so these figures depend on its size.", "The shares of the highest filled and the lowest empty state are means over any states that are degenerate with them. Those within 0.3 eV can differ, since a flatter band nearby can outweigh that state.", "The rest of the states lies in shells that aren't named, such as most elements' outer s, or in no orbital, as between the atoms. Most metals' empty p shells aren't projected on, so their neighbours' counts and shares take in part of that weight.", "The d shell of Y is wide enough to take in part of the neighbours' states, so its weight in the filled states can be too high.", "The remaining notes are on the crystal's structure and ground state.", "In our tests on oxides, the gap in r²SCAN with a U missed measured ones by 0.5 eV on average, and was about as often too wide as too narrow.", "r²SCAN+U can choose the wrong magnetic order, or give one to a crystal that really has none."], "caution": "The crystal's structure or ground state is in some doubt; see the notes after the results.", "values": {"filled_shells": {"Y 4d": {"electrons_per_atom": 1.2, "centre_eV": -4.11, "lower_mark_eV": -5.9, "upper_mark_eV": -2.1}, "Mn 3d": {"electrons_per_atom": 4.9, "centre_eV": -4.09, "lower_mark_eV": -6.1, "upper_mark_eV": -1.2}, "Cr 3d": {"electrons_per_atom": 4.1, "centre_eV": -2.62, "lower_mark_eV": -5.4, "upper_mark_eV": -0.6}, "O 2p": {"electrons_per_atom": 5.0, "centre_eV": -3.62, "lower_mark_eV": -5.7, "upper_mark_eV": -1.8}}, "shares_within_0.3_eV_of_the_valence_band_top_percent": {"O 2p": 46, "Mn 3d": 36, "Cr 3d": 10, "Y 4d": 2, "the rest": 5}, "shares_within_0.3_eV_of_the_conduction_band_bottom_percent": {"Mn 3d": 50, "O 2p": 30, "Cr 3d": 11, "Y 4d": 2, "the rest": 8}, "shares_of_the_highest_filled_state_percent": {"O 2p": 53, "Mn 3d": 40, "Y 4d": 2, "Cr 3d": 1, "the rest": 4}, "shares_of_the_lowest_empty_state_percent": {"Mn 3d": 45, "O 2p": 25, "Cr 3d": 21, "Y 4d": 1, "the rest": 8}}, "structure": {"cell": {"a": 5.291, "b": 5.679, "c": 9.047, "beta": 125.21}, "sites": [["Y", "4e", 0.2696, 0.074, 0.7506], ["Mn", "2a", 0, 0, 0], ["Cr", "2d", 0.5, 0, 0.5], ["O", "4e", 0.1359, 0.0372, 0.2445], ["O", "4e", 0.2535, 0.6838, 0.0568], ["O", "4e", 0.3649, 0.1953, 0.0524]], "relaxed_in": "r²SCAN+U (U = 1.7 eV on Mn and 1 eV on Cr)", "starting_structure": "a calculated one from the Materials Project"}, "ground_state": {"method": "r²SCAN+U", "program": "our DFT code", "energy_above_hull_meV_per_atom": 26, "magnetic_order": "antiferromagnetic"}, "notes_on_the_results": {"notes": ["The remaining notes are on the crystal's structure and ground state.", "Another structure of this formula, one from the Materials Project in space group P2_1/c too but with its atoms arranged differently, lies 16 meV per atom below the crystal.", "The electrons with a U may settle in several states, and this is the lowest that a search found in this cell."]}, "run_times": {"this_property": ["Our DFT code, r²SCAN+U single point with density of states (40 atoms, 4×4×4 k-mesh, 8×8×8 k-mesh for the density of states, spin-polarised): 2.9 min on 16 vCPUs (AMD EPYC)."]}}